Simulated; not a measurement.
{"formula": "Ca2PtAl3", "space_group": "P6_3/mmc", "property": "Bader charges", "method": {"name": "r²SCAN, with Bader's analysis of the density", "program": "our DFT code", "known_error": "In our tests on over 100 crystals, our DFT code's and VASP's mean charges of an element differed by 0.01 e in the median, and by about 0.3 e at most, in perchlorates, where our DFT code's match a calculation with all the electrons."}, "notes": ["A Bader charge is not an oxidation state: in a salt it's usually smaller, and in an alloy it also counts how the atoms share the space.", "Our own script averages the atoms' charges, and gives any maximum of the density on a bond between two like atoms of a non-metal or metalloid to those atoms.", "Electrons between the atoms, as in an electride, count as an atom's unless the density has a maximum there.", "The values leave out spin–orbit coupling."], "structure": {"cell": {"a": 5.591, "c": 8.748}, "sites": [["Ca", "4f", "1/3", "2/3", 0.0569], ["Pt", "2a", 0, 0, 0], ["Al", "6h", 0.8376, 0.6752, 0.25]], "relaxed_in": "r²SCAN", "starting_structure": "a calculated one from the Alexandria database"}, "values": {"mean_charges_e": {"Ca": 1.31, "Pt": -3.56, "Al": 0.31}, "mean_basin_volumes_Å3": {"Ca": 13.8, "Pt": 37.5, "Al": 17.8}}, "ground_state": {"method": "r²SCAN", "program": "our DFT code", "energy_above_hull_meV_per_atom": 0, "magnetic_order": "none"}, "run_times": {"this_property": ["Our DFT code, r²SCAN single point with Bader charges (12 atoms, 486 k-points): 32 s on 4 vCPUs (AMD EPYC)."]}}